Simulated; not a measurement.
{"formula": "Mo3C2", "space_group": "R-3c", "property": "plasma frequency and Fermi velocity", "method": {"name": "r²SCAN", "program": "The DFT code and BoltzTraP2 26.3.1", "known_error": "In our tests on 28 metals, its plasma frequencies missed the measured ones by 13% in the median and were mostly too high, most of all in the magnets Fe and FeSn, at 1.7 and 2.6 times the measured."}, "notes": ["BoltzTraP2 interpolated the bands from 515 irreducible k-points. The sums over the Fermi surface are at 300 K, without spin–orbit coupling. The plasma frequency is Drude's, unscreened. All electrons are taken to have one mean free path λ, which isn't calculated. Correlations that make electrons heavier are left out."], "structure": {"cell": {"a": 5.161, "c": 15.201}, "sites": [["Mo", "18e", 0.3226, 0, 0.25], ["C", "12c", 0, 0, 0.1595]], "relaxed_in": "r²SCAN", "starting_structure": "a calculated one from the Alexandria database"}, "values": {"plasma_frequency_eV": 4.49, "rms_fermi_velocity_1e5_m_per_s": 3.4, "resistivity_times_mean_free_path_1e-16_ohm_m2": 8.82, "lowest_plasma_frequency_eV": 4.49, "highest_plasma_frequency_eV": 4.5, "resistivity_times_mean_free_path_along_best_axis_1e-16_ohm_m2": 8.44, "resistivity_times_mean_free_path_along_worst_axis_1e-16_ohm_m2": 9.02}, "ground_state": {"method": "r²SCAN", "program": "dft", "energy_above_hull_meV_per_atom": 75, "magnetic_order": "none"}, "notes_on_the_results": {"notes": ["The plasma frequency is 4.49 eV in the ab plane and 4.50 along c, with a root mean square of 4.49. On their own k-mesh, these sums have 0.78 states per eV and atom at the Fermi level.", "The resistivity times λ is 9.02 × 10⁻¹⁶ Ω m² in the ab plane and 8.44 along c, with a harmonic mean of 8.82."]}, "run_times": {"this_property": ["r²SCAN single point with band energies (10 atoms, 432 k-points, bands at 72 k-points): 13 s on 4 vCPUs (AMD EPYC).", "r²SCAN single point with band energies, 4 runs (10 atoms, 432 k-points): from 6 s to 11 s (both of those: bands at 320 k-points) on 16 vCPUs (AMD EPYC), summing to 33 s.", "BoltzTraP2, band interpolation and Boltzmann transport, 3 runs (10 atoms, 7 bands): from 3 s (72 irreducible k-points) to 5 s (515 irreducible k-points) on 4 vCPUs, summing to 12 s.", "Together these used 10 vCPU-minutes."]}}